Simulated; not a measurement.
{"formula": "La3Ni3Ru", "space_group": "C2/m", "property": "electric field gradients and quadrupole couplings", "method": {"name": "r²SCAN", "program": "our DFT code", "known_error": "In our tests on 74 crystals, 83 quadrupole couplings of various elements lay typically 10% from the measured ones, and within 25% four times in five, though small ones can be far off."}, "notes": ["The gradients are for atoms at rest. Vzz is the tensor's principal value of largest size. A coupling is the size of eQVzz/h, for the isotope's tabulated quadrupole moment Q (Stone, IAEA, INDC(NDS)-0833, 2021). A site's number counts its element's sites in the structure's order."], "caution": "Some of these results are doubtful; see the notes after them.", "structure": {"cell": {"a": 10.787, "b": 4.087, "c": 14.531, "beta": 107.25}, "sites": [["La", "4i", 0.0522, 0, 0.274], ["La", "4i", 0.1694, 0, 0.5767], ["La", "4i", 0.3155, 0, 0.9056], ["Ni", "4i", 0.0454, 0, 0.9364], ["Ni", "4i", 0.345, 0, 0.2814], ["Ni", "4i", 0.4614, 0, 0.5717], ["Ru", "4i", 0.4046, 0, 0.134]], "relaxed_in": "r²SCAN", "starting_structure": "a calculated one from the Alexandria database"}, "values": {"sites": {"La1": {"Vzz_1e21_V_per_m2": 2.08, "asymmetry": 0.07, "Vzz_axis": "at 65° to its shortest bond (to Ni)", "isotope": "139La", "quadrupole_coupling_size_MHz": 10.4, "highest_NQR_line_MHz": 2.22}, "La2": {"Vzz_1e21_V_per_m2": -7.5, "asymmetry": 0.39, "Vzz_axis": "along b", "isotope": "139La", "quadrupole_coupling_size_MHz": 37.4, "highest_NQR_line_MHz": 7.88}, "La3": {"Vzz_1e21_V_per_m2": -10.7, "asymmetry": 0.28, "Vzz_axis": "at 44° to its shortest bond (to Ru)", "isotope": "139La", "quadrupole_coupling_size_MHz": 53.1, "highest_NQR_line_MHz": 11.3}, "Ni1": {"Vzz_1e21_V_per_m2": -2.98, "asymmetry": 0.74, "isotope": "61Ni", "quadrupole_coupling_size_MHz": 11.7, "highest_NQR_line_MHz": 6.34}, "Ni2": {"Vzz_1e21_V_per_m2": -3.94, "asymmetry": 0.33, "isotope": "61Ni", "quadrupole_coupling_size_MHz": 15.4, "highest_NQR_line_MHz": 7.84}, "Ni3": {"Vzz_1e21_V_per_m2": 4.23, "asymmetry": 0.28, "isotope": "61Ni", "quadrupole_coupling_size_MHz": 16.6, "highest_NQR_line_MHz": 8.39}, "Ru": {"Vzz_1e21_V_per_m2": -1.17, "asymmetry": 0.43, "isotope": "101Ru", "quadrupole_coupling_size_MHz": 13.0, "highest_NQR_line_MHz": 3.77}}}, "ground_state": {"method": "r²SCAN", "program": "our DFT code", "energy_above_hull_meV_per_atom": 75, "magnetic_order": "none"}, "notes_on_the_results": {"notes": ["The gradient at Ni1, Ni2 and Ni3 is less sure than the known error says. In our repeats of gradients over 0.3 × 10²¹ V/m² that passed our other checks, our DFT code's and VASP's sizes differed by over a quarter at 17 of 48 sites of Ni and 12 of 44 of Ir, against 4% of all others.", "At Ni1, Ni2, Ni3 and Ru, a coarser mesh of k-points may change the gradient by up to a quarter, or by 0.04 × 10²¹ V/m² where it is small."]}, "run_times": {"this_property": ["Our DFT code, r²SCAN single point with electric field gradients, 2 runs (14 atoms): 18 s (288 k-points) and 90 s (800 k-points) on 16 vCPUs."]}}